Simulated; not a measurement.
{"formula": "Ca3Rh2Si2", "space_group": "Pbcm", "property": "electric field gradients and quadrupole couplings", "method": {"name": "r²SCAN", "program": "dft", "known_error": "In our tests on 74 crystals, 83 quadrupole couplings of various elements lay typically 10% from the measured ones, and within 25% four times in five, though small ones can be far off."}, "notes": ["The gradients are for atoms at rest. Vzz is the tensor's principal value of largest size. A coupling is the size of eQVzz/h, for the isotope's tabulated quadrupole moment Q (Stone, IAEA, INDC(NDS)-0833, 2021). A site's number counts its element's sites in the structure's order."], "caution": "Some of these results are doubtful; see the notes after them.", "values": {"sites": {"Ca1": {"Vzz_1e21_V_per_m2": 2.68, "asymmetry": 0.96, "Vzz_axis": "at 68° to its shortest bond (to Si)", "isotope": "43Ca", "quadrupole_coupling_size_MHz": 2.65, "highest_NQR_line_MHz": 0.511}, "Ca2": {"Vzz_1e21_V_per_m2": -4.02, "asymmetry": 0.95, "Vzz_axis": "towards a neighbouring Si", "isotope": "43Ca", "quadrupole_coupling_size_MHz": 3.97, "highest_NQR_line_MHz": 0.768}, "Rh": {"Vzz_1e21_V_per_m2": -12.7, "asymmetry": 0.66}, "Si1": {"Vzz_1e21_V_per_m2": -3.06, "asymmetry": 0.57}, "Si2": {"Vzz_1e21_V_per_m2": 3.53, "asymmetry": 0.36}}}, "structure": {"cell": {"a": 5.766, "b": 7.632, "c": 13.317}, "sites": [["Ca", "4d", 0.1362, 0.2274, 0.25], ["Ca", "8e", 0.3665, 0.6097, 0.6004], ["Rh", "8e", 0.1359, 0.5243, 0.0898], ["Si", "4c", 0.0859, 0.25, 0], ["Si", "4d", 0.3353, 0.5785, 0.25]], "relaxed_in": "r²SCAN", "starting_structure": "a calculated one from the Alexandria database"}, "ground_state": {"method": "r²SCAN", "program": "dft", "energy_above_hull_meV_per_atom": 0, "magnetic_order": "none"}, "notes_on_the_results": {"notes": ["At Rh, Si1 and Si2, a coarser mesh of k-points may change the gradient by up to a quarter, or by 0.04 × 10²¹ V/m² where it is small.", "Where the asymmetry is near 1, Vzz's sign and axis say little."]}, "run_times": {"this_property": ["r²SCAN single point with electric field gradients, 2 runs (28 atoms): 14 s (108 k-points) and 17 s (168 k-points) on 16 vCPUs (Intel Xeon)."]}}